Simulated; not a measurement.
{"formula": "Hf2ON2", "space_group": "P1", "property": "Bader charges", "method": {"name": "r²SCAN, with Bader's analysis of the density", "program": "our DFT code", "known_error": "In our tests on over 100 crystals, our DFT code's and VASP's mean charges of an element differed by 0.01 e in the median, and by about 0.3 e at most, in perchlorates, where our DFT code's match a calculation with all the electrons."}, "notes": ["Sites are numbered by element in the order of the structure's list, and are given only where an element's atoms differ by 0.05 e or more.", "A Bader charge is not an oxidation state: in a salt it's usually smaller, and in an alloy it also counts how the atoms share the space.", "Our own script averages the atoms' charges, and gives any maximum of the density on a bond between two like atoms of a non-metal or metalloid to those atoms.", "The values leave out spin–orbit coupling.", "The remaining notes are on the crystal's structure and ground state.", "The gap in r²SCAN is typically 20 to 30% too narrow, by our tests."], "values": {"mean_charges_e": {"Hf": 2.51, "O": -1.42, "N": -1.8}, "charges_of_unlike_sites_e": {"Hf1": 2.48, "Hf2": 2.55, "Hf3": 2.49, "Hf4": 2.5, "Hf5": 2.5, "Hf6": 2.52, "Hf7": 2.53, "Hf8": 2.53, "Hf9": 2.51, "Hf10": 2.54, "Hf11": 2.54, "Hf12": 2.54, "Hf13": 2.52, "Hf14": 2.49, "Hf15": 2.46, "Hf16": 2.49}, "mean_basin_volumes_Å3": {"Hf": 10.7, "O": 13.1, "N": 14.5}}, "structure": {"cell": {"a": 8.683, "b": 8.697, "c": 8.703, "alpha": 109.4, "beta": 109.28, "gamma": 109.41}, "sites": [["Hf", "1a", 0, 0, 0], ["Hf", "1a", 0.001, 0.4972, 0.4972], ["Hf", "1a", 0.0451, 0.2463, 0.7127], ["Hf", "1a", 0.219, 0.4575, 0.1695], ["Hf", "1a", 0.238, 0.205, 0.4525], ["Hf", "1a", 0.2668, 0.7203, 0.9865], ["Hf", "1a", 0.2845, 0.9642, 0.7393], ["Hf", "1a", 0.4777, 0.1885, 0.2234], ["Hf", "1a", 0.5068, 0.9293, 0.4328], ["Hf", "1a", 0.509, 0.4319, 0.9317], ["Hf", "1a", 0.5496, 0.7605, 0.7259], ["Hf", "1a", 0.7259, 0.474, 0.6853], ["Hf", "1a", 0.7566, 0.2094, 0.9546], ["Hf", "1a", 0.7657, 0.7199, 0.4655], ["Hf", "1a", 0.7875, 0.9645, 0.2533], ["Hf", "1a", 0.9668, 0.6826, 0.2116], ["O", "1a", 0.21, 0.9414, 0.9457], ["O", "1a", 0.2912, 0.6982, 0.7296], ["O", "1a", 0.4826, 0.4892, 0.703], ["O", "1a", 0.483, 0.6702, 0.4344], ["O", "1a", 0.4968, 0.1844, 0.4833], ["O", "1a", 0.527, 0.2292, 0.0147], ["O", "1a", 0.9873, 0.4869, 0.7407], ["O", "1a", 0.9889, 0.4372, 0.2368], ["N", "1a", 0.0203, 0.254, 0.4568], ["N", "1a", 0.0301, 0.9428, 0.2272], ["N", "1a", 0.0319, 0.7571, 0.4988], ["N", "1a", 0.2226, 0.7223, 0.2064], ["N", "1a", 0.2487, 0.1712, 0.6942], ["N", "1a", 0.2745, 0.2641, 0.2416], ["N", "1a", 0.3016, 0.4911, 0.9748], ["N", "1a", 0.5135, 0.9864, 0.6929], ["N", "1a", 0.5243, 0.9579, 0.1942], ["N", "1a", 0.7063, 0.6783, 0.1936], ["N", "1a", 0.7246, 0.4375, 0.4203], ["N", "1a", 0.7411, 0.977, 0.9991], ["N", "1a", 0.7656, 0.4509, 0.9273], ["N", "1a", 0.7888, 0.9874, 0.5153], ["N", "1a", 0.8003, 0.7473, 0.74], ["N", "1a", 0.9831, 0.208, 0.9231]], "relaxed_in": "r²SCAN", "starting_structure": "a calculated one from the Materials Project"}, "ground_state": {"method": "r²SCAN", "program": "our DFT code", "energy_above_hull_meV_per_atom": 2, "magnetic_order": "none"}, "run_times": {"this_property": ["Our DFT code, r²SCAN single point with Bader charges (40 atoms, 96 k-points): 1.9 min on 16 vCPUs (AMD EPYC)."]}}